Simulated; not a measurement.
{"formula": "Fe4SnAs12", "space_group": "Im-3", "property": "relaxed structure and formation energy", "method": {"name": "r²SCAN", "program": "dft", "known_error": "On magnetic metals in our tests, it missed measured formation enthalpies by 0.08 eV per atom and volumes by 2% on average. Its competing phases and elements may have used any of our builds. Put on one zero, their energies agreed within 0.13 meV per atom in nine of ten, but about one magnetic run in fifty ended in another state."}, "notes": ["A learned potential took the relaxation's first steps, and DFT finished it. No distortion of lower symmetry was looked for, except any that an order of spins or orbitals brings, so the crystal may be unstable against one.", "The values with spin–orbit coupling rest on a further run, with no atom moved and the spins started along c. All the others leave it out.", "The hull is built from a list of measured and predicted phases of these elements, in the same method. Most of those were relaxed by a learned potential and then loosely by DFT, which in a few left the potential's cell as it was.", "In our tests the cohesive energies of 22 transition metals missed by 0.4 eV per atom on average, and a compound carries its elements' errors in proportion.", "The states at the Fermi level are averaged over about 0.1 eV.", "Our list of phases has no other structure of this formula, so none was compared.", "r²SCAN puts the magnetic metals Cr, Fe and Co too low in energy beside many of their compounds, so one that has been made can seem unstable, most of all where that element is among its competing phases. In our tests, the formation energies of CoSb, Co₂P, Zr₂Co, HfCo₂, FeGe, FeSi and Cr₃Si lay about 0.1 to 0.2 eV per atom above measured ones, but those of Pt's alloys with Cr or Fe (CrPt₃, FePt, FePt₃ and Fe₃Pt) lay about as far below. r²SCAN puts grey tin, the reference for Sn, about 0.1 eV per atom too far below white tin, the metal (against the real difference in Mehl et al., arXiv:2010.07168). So a metal's formation energy can be about 0.1 eV too high for each Sn atom, as our fit to measured intermetallics also finds, with a wide scatter. That changes its energy above the hull only where elemental Sn is a competing phase.", "r²SCAN can give a metal moments that are too large, or that the real one lacks, and can choose the wrong order."], "structure": {"cell": {"a": 8.37}, "sites": [["Fe", "8c", 0.25, 0.25, 0.25], ["Sn", "2a", 0, 0, 0], ["As", "24g", 0, 0.1511, 0.3443]], "relaxed_in": "r²SCAN", "before_relaxation": {"source": "a calculated one from the Alexandria database", "space_group": "Im-3", "cell": {"a": 8.387}, "sites": [["Fe", "8c", 0.25, 0.25, 0.25], ["Sn", "2a", 0, 0, 0], ["As", "24g", 0, 0.1543, 0.3421]]}}, "values": {"formation_energy_eV_per_atom": -0.046, "energy_above_hull_meV_per_atom": 59, "cohesive_energy_eV_per_atom": 3.36, "band_gap_eV": 0.0, "states_at_fermi_level_per_eV_per_atom": 0.22, "unenhanced_sommerfeld_coefficient_mJ_per_K2_per_mol_of_atoms": 0.53, "density_g_per_cm3": 7.03, "volume_Å3_per_atom": 17.24, "magnetic_order": "antiferromagnetic", "kind_of_order_is_decided_in_this_method": true, "net_moment_μB_per_formula_unit": 0.0, "formation_energy_with_spin_orbit_eV_per_atom": -0.045, "band_gap_with_spin_orbit_eV": 0.0, "states_at_fermi_level_with_spin_orbit_per_eV_per_atom": 0.23, "dimensions_of_bonding": 3, "is_polar": false, "nearest_neighbours_Å": {"Fe–As": 2.38, "Sn–As": 3.15}, "neighbours": {"Fe": "6 As at 2.38 Å [FeAs₆ octahedron, angles 84 to 96°]", "Sn": "12 As at 3.15 Å [distorted SnAs₁₂ icosahedron]", "As": "2 Fe at 2.38 Å, 2 As at 2.53 and 2.61 Å and 1 Sn at 3.15 Å"}, "shortest_distances_of_other_pairs_Å": {"Fe–Sn": 3.62}, "lowest_mixture_of_other_formulas": [{"formula": "FeAs2", "space_group": "Pnnm", "share_of_atoms": 0.706, "formation_energy_eV_per_atom": -0.134, "structure_is_from": "the Materials Project"}, {"formula": "SnAs3", "space_group": "R-3m", "share_of_atoms": 0.235, "formation_energy_eV_per_atom": -0.04, "structure_is_by_analogy": true}, {"formula": "As", "share_of_atoms": 0.059}], "energy_above_that_mixture_meV_per_atom": 59}, "notes_on_the_results": {"notes": ["Through its 6 As, Fe shares faces with 2 Sn, and corners with 6 Fe (Fe–As–Fe 123°). Through its 12 As, Sn shares faces with 8 Fe.", "The formation energy is relative to ferromagnetic bcc Fe, grey Sn and black As (not its usual form)."]}, "run_times": {"relaxation_and_ground_state": ["The learned potential PET-OMat, first guess at the structure, which DFT may not use (17 atoms): 7 s on 4 vCPUs (AMD EPYC).", "r²SCAN single point, 6 runs (17 atoms): from 12 s (5×5×5 k-mesh, spin-polarised, light settings) to 39 s (108 k-points, spin-polarised, light settings) on 4 vCPUs, summing to 2.1 min.", "r²SCAN single point, 7 runs (spin-polarised, light settings): from 6 s (17 atoms, 5×5×5 k-mesh) to 29 s (34 atoms, 54 k-points) on 16 vCPUs, summing to 1.8 min.", "r²SCAN relaxation, 6 runs (spin-polarised): from 24 s (17 atoms, 5×5×5 k-mesh, 6 steps) to 74 s (34 atoms, 5×5×5 k-mesh, 5 steps) on 16 vCPUs (Intel Xeon), summing to 4.4 min.", "r²SCAN single point with band energies (34 atoms, 250 k-points, bands at 35 k-points, spin-polarised): 2.0 min on 16 vCPUs (Intel Xeon).", "r²SCAN single point with density of states (34 atoms, 32 k-points, 256-point k-mesh for the density of states, spin-polarised): 46 s on 16 vCPUs (Intel Xeon).", "r²SCAN+SOC single point with density of states (34 atoms, 32 k-points, 256-point k-mesh for the density of states): 5.8 min on 16 vCPUs (Intel Xeon).", "Together these used 4.1 vCPU-hours."]}}